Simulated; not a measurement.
{"formula": "RhAu3Sn6", "space_group": "P2_1/c", "property": "orbital make-up of the electronic states", "method": {"name": "r²SCAN, with Löwdin's projections of the states", "program": "our DFT code", "known_error": "In our tests on 61 crystals, our DFT code and VASP agreed within 0.05 eV on a centre and 1 point on a share nine times in ten, but another choice of orbitals often changes a share by 10 to 60% of itself, and typically moves a centre by 0.1 eV, or by 0.3 for an early metal's d and 0.7 for a metal's p."}, "notes": ["Our DFT code projects the states on free atoms' orbitals, made orthogonal by Löwdin's method, and our own script averages over energy, so counts and shares are approximate.", "A shell's centre is the mean energy of the middle 80% of its filled states, over all its element's atoms, and its marks are the means around their 10% and 90% points. Its count includes its share of the bonds, so a formally empty shell has one too.", "Energies are from the Fermi level, and states are counted down to −12 eV, or −17 for Sn 5s and Sn 5p. A shell may have gaps between its marks, so its centre is a mean and needn't be a level. Weight in a distant band can pull a mark far out, and the centre too.", "Densities of states are of both spins, and are converged to about 5%, except beside narrow peaks and in dips. Those at the Fermi level are averaged over about 0.1 eV, so beside a steep edge they take in its tail.", "The rest of the states lies in shells that aren't named, such as most elements' outer s, or in no orbital, as between the atoms. Most metals' empty p shells aren't projected on, so their neighbours' counts and shares take in part of that weight.", "These states are calculated without spin–orbit coupling, which would split Au 5d and Sn 5p."], "structure": {"cell": {"a": 7.047, "b": 6.653, "c": 11.754, "beta": 123.97}, "sites": [["Rh", "2a", 0, 0, 0], ["Au", "2d", 0.5, 0, 0.5], ["Au", "4e", 0.189, 0.1776, 0.7091], ["Sn", "4e", 0.0828, 0.1633, 0.415], ["Sn", "4e", 0.2577, 0.6229, 0.4086], ["Sn", "4e", 0.3973, 0.5518, 0.7376]], "relaxed_in": "r²SCAN", "starting_structure": "a calculated one from the Alexandria database"}, "values": {"filled_shells": {"Rh 4d": {"electrons_per_atom": 8.5, "centre_eV": -2.69, "lower_mark_eV": -4.9, "upper_mark_eV": -1.2}, "Au 5d": {"electrons_per_atom": 9.6, "centre_eV": -5.11, "lower_mark_eV": -6.3, "upper_mark_eV": -3.7}, "Sn 5s": {"electrons_per_atom": 1.6, "centre_eV": -7.12, "lower_mark_eV": -9.8, "upper_mark_eV": -2.0}, "Sn 5p": {"electrons_per_atom": 2.5, "centre_eV": -3.37, "lower_mark_eV": -7.5, "upper_mark_eV": -0.6}}, "states_at_the_fermi_level_per_eV_per_atom": 0.38, "mean_states_per_eV_per_atom_in_ranges_from_the_fermi_level": {"−1.5 to 0 eV": 0.47, "−0.3 to 0 eV": 0.39, "0 to 0.3 eV": 0.37, "0 to 1.5 eV": 0.4}, "shares_at_the_fermi_level_percent": {"Sn 5p": 62, "Sn 5s": 11, "Rh 4d": 11, "Au 5d": 7, "the rest": 9}, "states_at_the_fermi_level_per_eV_per_atom_of_its_element": {"Rh 4d": 0.41, "Au 5d": 0.089, "Sn 5s": 0.071, "Sn 5p": 0.4}}, "ground_state": {"method": "r²SCAN", "program": "our DFT code", "energy_above_hull_meV_per_atom": 56, "magnetic_order": "none"}, "notes_on_the_results": {"notes": ["Within 1.5 eV of the Fermi level the density of states, per eV and atom and averaged over about 0.1 eV, is highest (0.55) at −1.35 eV. Within 1.5 eV of the Fermi level it is lowest (0.37) at +0.15 eV."]}, "run_times": {"this_property": ["Our DFT code, r²SCAN single point with density of states (20 atoms, 120 k-points, 700-point k-mesh for the density of states): 77 s on 16 vCPUs (AMD EPYC)."]}}